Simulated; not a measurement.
{"material": "A free film of polar orthorhombic (Pca2₁) HfO2 with (010) faces, 6 layers of cations thick, at -1.5% biaxial strain, bare", "series": ["A free film of polar orthorhombic (Pca2₁) HfO2 with (010) faces, 6 layers of cations thick, bare. What changes is the strain.", "A free film of HfO2 with faces that come from the fluorite cube's {100}, 6 layers of cations thick, at -1.5% biaxial strain, bare. What changes is the phase and its face.", "A free film of a compound in the phase polar orthorhombic (Pca2₁) with (010) faces, 6 layers of cations thick, at -1.5% biaxial strain, bare. What changes is the compound."], "method": "Plane-wave PAW DFT in VASP 6.6.1, with static nuclei and a 600 eV cutoff, on a neutral periodic film of Hf12O24 with 14 Å of vacuum and a dipole correction. It was cut from the crystal's r²SCAN+rVV10 structure (indexed on a cell of 5.225, 5.015 and 5.038 Å at 90.0°, 90.0° and 90.0°), with a face of 4.963 × 5.146 Å at 90.0°. Energies are on a 2×2 k-mesh that is shifted off Γ. Levels are on a 2×2 one with Γ, which can miss a band's edge, and so are HSE06's energies, as differences from r²SCAN+rVV10's. One-shot HSE06 is HSE06's energy and levels on r²SCAN+rVV10's orbitals, without self-consistency. There is no vibrational energy, substrate or electrode. The learned potential PET-MAD, with an electrostatic term of ours, relaxed 314 arrangements of a face on 2 cuts of the crystal, with the inside held, and then 31 whole films. It also relaxed 49 starts made from the forms that like films take at another thickness or strain, in a smaller cell or in a like compound. With steps from PET-MAD, r²SCAN+rVV10 relaxed 4 structures, and this is the lowest that keeps the phase. The others ended +0.31, -1.23 and -1.53 eV from it. No larger cell was searched, and no other phase unless this film or a like one fell into it. Every atom was free, with no symmetry. The other functionals' values are single points on that structure and on its crystal's. By our own marks, a film keeps its phase if at most a twentieth of its middle layers' bonds break, as few are new, and as vectors they lie within 0.35 Å of the crystal's on average. A bond that moves by over 1.2 Å counts as broken.", "known_errors": ["r²SCAN+rVV10's bare surface energies, as means over Wulff shapes, against 17 measured on oxides, nearly all by calorimetry on powders: 28% off on average (our mark is 25%), and 7 are too large in size; the changes between them are 79% off (mark 50%), and 37 of 49 go the right way. This missed our marks. The measurements disagree too: monoclinic ZrO2 has 3.45 J/m² by its heat of solution (Radha et al., 2009), and 1.93 by that of adsorbing water (Drazin and Castro, 2015).", "r²SCAN+rVV10's shifts of the outer atoms, against 18 from diffraction on TiO2, Al2O3, MgO and ZnO: 64% off on average (our mark is 40%), and 12 are too large in size; 16 of 18 have the right sign. This missed our marks.", "The crystals' ionisation energies in HSE06, one-shot or self-consistent, against 9 from photoemission on oxides and GaN: 7% off on average (our mark is 10%), and 3 are too large in size; the changes between them are 71% off (mark 50%), and 24 of 27 go the right way. This missed our marks.", "A search with twice the effort, from another seed, found a lower form, by over 0.02 J/m², in 0 of 40 bare films that keep their phase. The largest gain was 0.00 J/m², or 0% of their mean surface energy.", "The records give the forms so found, but a film with no such start may have missed as much.", "In PBEsol, Quantum ESPRESSO's energies for each area differ from VASP's by 1.1% on average, in 82 of our bare films.", "On average over the 348 of our bare HfO2 films that had both, one-shot HSE06 differs from self-consistent HSE06 by 0.3% in the energy for each area, +0.05 eV (+0.6%) in the ionisation energy and +0.13 eV (+2.5%) in the gap.", "Another code, our DFT code, with its own PAW files, puts the polar, antipolar and tetragonal crystals' r²SCAN+rVV10 energies over the monoclinic's within 2.1 meV per cation of VASP's, and within 3.5%."], "doubts": ["Some of these results are doubtful; see the notes after them."], "thickness_at_the_crystal's_density_nm": 1.52, "r²SCAN+rVV10_phase": "Of the 44 bonds that its middle has as cut, it has broken 2, and it has made 0 new. As vectors they lie 0.32 Å from the crystal's. The coordination there is 6.3. So it passes our marks. It is only metastable, as another film that was found lies 1.53 eV a cell (127 meV per cation) lower in r²SCAN+rVV10, at the same lattice. Of the 40 bonds that that one's middle has as cut, it has broken 6, and it has made 6 new. As vectors they lie 0.82 Å from the crystal's. The coordination there is 6.5. So it has left its phase, as it was cut. Of the compound's crystals that we calculated, each turned and strained to fit, the nearest to its middle is monoclinic (P2₁/c), with the atoms a root-mean-square 0.22 Å off, and the next is non-polar orthorhombic (Pbcn), at 0.32 Å. That is no close fit.", "energies": {"about": "The film's energy over that of its crystal under the same strain, for the area of its two faces, so it's their mean.", "excess_energy_J_per_m2": {"r²SCAN+rVV10": 2.34, "r²SCAN": 2.028, "PBEsol": 1.954, "LDA": 2.304, "one-shot HSE06": 1.861, "HSE06": 1.854, "spread_as_percent_of_the_main_value": 21}, "the_compound's_usual_phase": "monoclinic (P2₁/c)", "the_film's_energy_over_that_phase's_crystal_meV_per_cation": {"r²SCAN+rVV10": 687.5, "r²SCAN": 628.4, "PBEsol": 599.2, "LDA": 660.0, "one-shot HSE06": 589.9, "HSE06": 588.5}, "its_own_crystal's_part_of_that_meV_per_cation": {"r²SCAN+rVV10": 65.8, "r²SCAN": 89.7, "PBEsol": 80.1, "LDA": 47.9, "one-shot HSE06": 95.5, "HSE06": 96.0}}, "r²SCAN+rVV10_stress": {"about": "The film's stress beyond its crystal's, as the mean of its two faces. It's positive where a face would shrink, and x is along the cell's first axis.", "excess_stress_N_per_m": {"xx": 3.31, "yy": 6.98, "xy": 0.02}, "the_crystal's_own_GPa": {"xx": -6.73, "yy": -6.95, "xy": 0.01}}, "r²SCAN+rVV10_polarisation": {"cations'_mean_shift_against_the_anions_along_x_y_and_the_normal_A": {"in_the_crystal": [-0.301, 0.0, 0.0], "in_the_film's_middle": [-0.239, 0.0, 0.0]}, "about_that_shift": "The film's is the crystal's, plus the mean change in each middle cation's offset from the centre of the 8 anions that are its nearest in the unstrained crystal.", "that_shift_in_the_middle_along_the_crystal's_as_percent_of_it": 79}, "levels_eV": {"the_top's_vacuum_over_the_bottom's": {"r²SCAN+rVV10": -0.01, "r²SCAN": -0.01, "PBEsol": -0.01, "LDA": -0.01, "HSE06": 0.0}, "about_the_edges": "Against the vacuum beside each face. The film's own edges are its last filled and first empty levels, wherever in the film they lie. The crystal's edges are those of the bulk, placed by the mean potential at the middle layers' cations, so they leave out surface states and confinement.", "the_film's_own_edges": {"r²SCAN+rVV10": {"top": {"ionisation_energy": 7.59, "electron_affinity": 3.44}, "bottom": {"ionisation_energy": 7.59, "electron_affinity": 3.45}, "gap": 4.15}, "one-shot HSE06": {"top": {"ionisation_energy": 8.37, "electron_affinity": 2.97}, "bottom": {"ionisation_energy": 8.37, "electron_affinity": 2.98}, "gap": 5.4}, "HSE06": {"top": {"ionisation_energy": 8.32, "electron_affinity": 3.05}, "bottom": {"ionisation_energy": 8.32, "electron_affinity": 3.05}, "gap": 5.27}}, "the_crystal's_edges": {"r²SCAN+rVV10": {"top": {"ionisation_energy": 7.84, "electron_affinity": 2.79}, "bottom": {"ionisation_energy": 7.84, "electron_affinity": 2.79}, "gap": 5.05}, "one-shot HSE06": {"top": {"ionisation_energy": 8.6, "electron_affinity": 2.3}, "bottom": {"ionisation_energy": 8.6, "electron_affinity": 2.3}, "gap": 6.3}, "HSE06": {"top": {"ionisation_energy": 8.6, "electron_affinity": 2.38}, "bottom": {"ionisation_energy": 8.6, "electron_affinity": 2.39}, "gap": 6.22}}}, "r²SCAN+rVV10_structure": {"about": "Coordinations are Hoppe's effective ones, with their weighted bond lengths. An anion's charge is Bader's, with its hydrogens'. A face's anions are those down to 1.2 Å under its outer layer of cations.", "space_group_within_0.05_A": "P2_1", "its_cut_leaves_two_like_faces": true, "the_crystal": {"coordination": 6.9, "bond_A": 2.121, "bader_charge_e": 2.66, "anions": ["4 O on 3 cations at 2.09 Å, -1.32 e", "4 O on 4 cations at 2.16 Å, -1.33 e"]}, "layers_of_cations_from_the_top": {"coordination": [4.9, 6.4, 6.3, 6.3, 6.4, 4.9], "bond_A": [2.053, 2.113, 2.104, 2.104, 2.113, 2.053], "bader_charge_e": [2.59, 2.65, 2.65, 2.65, 2.65, 2.58]}, "spacings_between_them_A": [2.651, 2.545, 2.684, 2.545, 2.651], "their_changes_from_the_crystal's_percent": [-2.2, 7.9, -1.1, 7.9, -2.2], "each_face's_anions_and_any_foreign_ones_inside": {"top": ["2 O on 2 cations at 2.02 Å, -1.27 e", "1 O on 3 cations at 2.06 Å, -1.30 e", "1 O on 4 cations at 2.22 Å, -1.34 e"], "bottom": ["2 O on 2 cations at 2.02 Å, -1.27 e", "1 O on 3 cations at 2.06 Å, -1.30 e", "1 O on 4 cations at 2.22 Å, -1.34 e"]}, "cell_A": [[4.963, 0.0, 0.0], [0.0, 5.146, 0.0], [0.0, 0.0, 29.1]], "fractional_positions": {"O": "0.9306 0.2628 0.7599; 0.4539 0.7620 0.7529; 0.4274 0.2461 0.6964; 0.9869 0.7312 0.6896; 0.9377 0.2247 0.6716; 0.5046 0.7007 0.6612; 0.5193 0.2499 0.5994; 0.0411 0.6967 0.5952; 0.0135 0.1878 0.5875; 0.5654 0.7663 0.5721; 0.1648 0.3794 0.5153; 0.6326 0.1482 0.5096; 0.1325 0.8524 0.4904; 0.6647 0.6212 0.4847; 0.0655 0.2342 0.4279; 0.5135 0.8128 0.4125; 0.5411 0.3039 0.4047; 0.0192 0.7507 0.4006; 0.0045 0.2999 0.3388; 0.4375 0.7759 0.3284; 0.4868 0.2694 0.3104; 0.9272 0.7545 0.3036; 0.9538 0.2386 0.2470; 0.4303 0.7378 0.2401", "Hf": "0.1709 0.0138 0.7277; 0.6954 0.5051 0.7216; 0.2291 0.4381 0.6382; 0.7676 0.9398 0.6289; 0.7923 0.4660 0.5463; 0.2948 0.0221 0.5459; 0.7948 0.9786 0.4540; 0.2922 0.5347 0.4537; 0.2675 0.0608 0.3711; 0.7290 0.5626 0.3617; 0.1953 0.4955 0.2784; 0.6709 0.9869 0.2722"}}, "notes_on_the_results": {"doubts": ["Any faces with which it leaves its phase are passed over, so its faces needn't be those that it has at other thicknesses.", "It lies on another cut of the crystal than the one that breaks the fewest bonds, on which it ended higher or left its phase. Like films may lie on either cut, and a difference between them can be mainly due to that.", "Though it passes our marks, it may lie between the polar and antipolar phases, so its energy and stress aren't counted as its faces' own.", "No barrier towards the lower film was calculated, so this one may only rest on a shoulder on the way there."]}, "run_times": ["a crystal's r²SCAN+rVV10 relaxation in VASP, with steps from PET-MAD, 7 runs (12 atoms): 264 to 519 s each on 8 vCPUs (AMD EPYC).", "a search of the faces with the learned potential PET-MAD, 3 runs (36 atoms): 154 to 317 s each on 16 vCPUs (AMD EPYC).", "a film's r²SCAN+rVV10 relaxation in VASP, with steps from PET-MAD, 4 runs (36 atoms): 315 to 686 s each on 16 vCPUs (AMD EPYC, Intel Xeon).", "relaxations with the learned potential PET-MAD, 8 runs (36 atoms): 32 to 94 s each on 8 vCPUs (AMD EPYC, Intel Xeon).", "a film's single points in VASP, in r²SCAN+rVV10, r²SCAN, PBEsol and the LDA, with Bader's charges by critic2 (36 atoms): 489 s on 16 vCPUs (Intel Xeon).", "a film's one-shot HSE06 single point in VASP, after one in r²SCAN+rVV10 (36 atoms): 165 s on 16 vCPUs (AMD EPYC).", "a film's HSE06 single point in VASP, after one in r²SCAN+rVV10 (36 atoms): 983 s on 32 vCPUs (AMD EPYC).", "a crystal's single points in VASP, in r²SCAN+rVV10, r²SCAN, PBEsol and the LDA, with Bader's charges by critic2, 3 runs (12 atoms): 160 to 257 s each on 8 vCPUs (AMD EPYC).", "a crystal's one-shot HSE06 single point in VASP, after one in r²SCAN+rVV10, 4 runs (12 atoms): 101 to 157 s each on 8 vCPUs (AMD EPYC).", "a crystal's HSE06 single point in VASP, after one in r²SCAN+rVV10, 2 runs (12 atoms): 361 to 375 s each on 16 vCPUs (AMD EPYC).", "a crystal's HSE06 single point in VASP, after one in r²SCAN+rVV10, 2 runs (12 atoms): 583 to 599 s each on 32 vCPUs (AMD EPYC).", "a crystal's r²SCAN+rVV10 relaxation in VASP, with steps from PET-MAD, 3 runs (12 to 24 atoms): 415 to 482 s each on 16 vCPUs (AMD EPYC).", "a crystal's single points in VASP, in r²SCAN+rVV10, r²SCAN, PBEsol and the LDA, with Bader's charges by critic2 (12 atoms): 176 s on 16 vCPUs (AMD EPYC)."]}